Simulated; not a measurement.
{"formula": "V4Ir5Ga", "space_group": "P4/mmm", "property": "Bader charges", "method": {"name": "r²SCAN, with Bader's analysis of the density", "program": "our DFT code", "known_error": "In our tests on over 100 crystals, our DFT code's and VASP's mean charges of an element differed by 0.01 e in the median, and by about 0.3 e at most, in perchlorates, where our DFT code's match a calculation with all the electrons."}, "notes": ["Sites are numbered by element in the order of the structure's list, and are given only where an element's atoms differ by 0.05 e or more.", "A Bader charge is not an oxidation state: in a salt it's usually smaller, and in an alloy it also counts how the atoms share the space.", "Our own script averages the atoms' charges, and gives any maximum of the density on a bond between two like atoms of a non-metal or metalloid to those atoms.", "Electrons between the atoms, as in an electride, count as an atom's unless the density has a maximum there.", "The values leave out spin–orbit coupling.", "The remaining notes are on the crystal's structure and ground state.", "r²SCAN can give a metal moments that are too large, or that the real one lacks, and can choose the wrong order."], "caution": "The crystal's structure or ground state is in some doubt; see the notes after the results.", "structure": {"cell": {"a": 2.78, "c": 17.817}, "sites": [["V", "2g", 0, 0, 0.1008], ["V", "2g", 0, 0, 0.3029], ["Ir", "1c", 0.5, 0.5, 0], ["Ir", "2h", 0.5, 0.5, 0.2008], ["Ir", "2h", 0.5, 0.5, 0.4005], ["Ga", "1b", 0, 0, 0.5]], "relaxed_in": "r²SCAN", "starting_structure": "a calculated one from the Alexandria database"}, "values": {"mean_charges_e": {"V": 1.23, "Ir": -1.13, "Ga": 0.74}, "charges_of_unlike_sites_e": {"Ir1": -1.22, "Ir2": -1.21, "Ir3": -1.01}, "mean_basin_volumes_Å3": {"V": 9.1, "Ir": 18.2, "Ga": 10.2}}, "ground_state": {"method": "r²SCAN", "program": "our DFT code", "energy_above_hull_meV_per_atom": 31, "magnetic_order": "antiferromagnetic"}, "notes_on_the_results": {"notes": ["The remaining notes are on the crystal's structure and ground state.", "In its magnetic order, a distortion shifts atoms by up to 0.02 Å, which is averaged out in the structure that is given."]}, "run_times": {"this_property": ["Our DFT code, r²SCAN single point with Bader charges (40 atoms, 200 k-points, spin-polarised): 9.4 min on 16 vCPUs (AMD EPYC)."]}}